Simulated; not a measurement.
{"formula": "CoPS3", "space_group": "C2/m", "property": "relaxed structure and ground state", "method": {"name": "LDA", "program": "dft", "in_general": "The crystal is relaxed with density functional theory in a plane-wave PAW code, using LDA, the local density approximation, with spin. DFT starts from a learned potential's guess (PET-MAD or PET-OMat) where that lies near the starting structure, and from the starting structure too where the guess goes far. A few collinear magnetic orders are tried wherever a moment survives, and the relaxation keeps the starting symmetry unless such an order lowers it. All this is at 0 K, for perfectly ordered crystals, without zero-point energy, spin–orbit coupling, a Hubbard U or long-range dispersion forces.", "caveats": ["Its PAW files were made for PBE, and in tests two programs' LDA formation energies typically differed by 0.01 eV per atom, and by 0.02 in oxides."]}, "values": {"volume_Å3_per_atom": 16.4, "density_g_per_cm3": 3.77, "formation_energy_eV_per_atom": -0.352, "band_gap_eV": 0.0, "magnetic_order": "none"}, "structure": {"cell": {"a": 5.719, "b": 9.857, "c": 6.11, "beta": 107.73}, "sites": [["Co", "4g", 0, 0.1674, 0], ["P", "4i", 0.4371, 0, 0.8089], ["S", "4i", 0.2024, 0, 0.2272], ["S", "8j", 0.2396, 0.185, 0.7728]], "relaxed_in": "LDA", "starting_structure": "a calculated one from the Materials Project", "before_relaxation": {"space_group": "C2/m", "cell": {"a": 5.77, "b": 9.993, "c": 6.86, "beta": 106.34}, "sites": [["Co", "4g", 0, 0.1667, 0], ["P", "4i", 0.4443, 0, 0.8357], ["S", "4i", 0.2189, 0, 0.2182], ["S", "8j", 0.25, 0.1773, 0.7826]]}}, "notes_on_the_results": {"notes": ["Relaxed CoPS₃: space group C2/m, 10 atoms in the primitive cell, 16.40 Å³ per atom, 3.77 g/cm³", "Neighbours: Co has 6 S (2 at 2.23 and 4 at 2.24 Å) [CoS₆ octahedron, angles 85 to 99°]. P has 3 S (2 at 2.12 and 1 at 2.14 Å) and 1 P at 2.22 Å. S1 has 1 P at 2.14 Å and 2 Co at 2.24 Å. S2 has 1 P at 2.12 Å and 2 Co at 2.23 and 2.24 Å. The shortest Co–Co distance is 3.29 Å.", "The strongest bonds, judged by their lengths, form layers, and the shortest contact between those is P–S at 3.40 Å.", "Formation energy: −0.352 eV per atom, from ferromagnetic hcp Co (space group P6_3/mmc), black P (space group Cmce; measured enthalpies usually start from red P or else from white P, which lies higher) and orthorhombic S₈ (space group Fddd).", "Magnetism: no moments. No lower state came from starting with parallel or opposed spins.", "Band gap (LDA): none, so it is a metal. The density of states at the Fermi level, averaged over about 0.1 eV, is 0.30 per eV per atom."]}, "run_times": {"this_calculation": ["The learned potential PET-OMat, first guess at the structure, which DFT may not use (10 atoms): 9 s on 4 vCPUs (AMD EPYC).", "LDA single point, 11 runs (10 atoms): from 11 s (192 k-points, light settings) to 27 s (192 k-points, spin-polarised, light settings) on 4 vCPUs (Intel Xeon), summing to 3.2 min.", "LDA single point, 7 runs (20 atoms, 96 k-points, spin-polarised, light settings): 4 to 21 s each on 16 vCPUs, summing to 82 s.", "LDA relaxation, 4 runs (10 atoms): from 8 s (525 k-points, 6 steps) to 26 s (240 k-points, 7 steps) on 16 vCPUs, summing to 61 s.", "LDA single point with band energies (10 atoms, 256 k-points, bands at 398 k-points): 12 s on 16 vCPUs (AMD EPYC).", "Together these used 55 vCPU-minutes."]}}